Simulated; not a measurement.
{"material": "Pm-3m YbIn(110) on Fm-3m LaMg₃(110)", "family": "joints between two conductors", "design": {"substrate": "LaMg3", "film": "YbIn", "fit": 1}, "method": "One abrupt interface between two stoichiometric slabs in vacuum, at 0 K, with the film strained to the substrate. Indices are on the axes of each space group's standard setting. Each crystal was relaxed beforehand in r²SCAN+rVV10 in VASP. The learned potential PET-MAD ranked its faces and endings, and with D3 chose the arrangement, and but for magnetic metals and some other magnets set the film's thinning and inner displacements and each slab's far face, which DFT holds as they are. r²SCAN+rVV10 in our DFT code (PAW, 480 eV, dipole correction) relaxed up to 6 Å on each side of the interface, and the same atoms of each slab alone, for up to three pairs of endings. The values are those of the pair with the highest work of separation less the cost of its two cuts, which is the potential's less what the bare slabs gain in DFT.", "check_against_measurements": {"summary": "The works were compared with published values for 30 pairs. The 6 pairs of solid elements, whose values rest on estimated surface energies, were 0.27 J/m² off (root mean square), but the 24 of a metal on a carbide, nitride or boride, mostly measured as liquid drops and then raised by 28% (the median by which the solid metals' calculated surface energies exceed their liquids' measured surface tensions), were 1.3 J/m² too high on average, and their differences hardly beat predicting none (1.15 against 1.26 J/m²). The work functions of 41 faces, nearly all of elements, were 0.31 eV off, and 0.11 eV too low on average. Works between other compounds, and the distance, are unchecked. About a fifth of the library was added after this comparison: most of its magnets, ordered alloys and semimetals, every crystal of over 24 atoms, and those with Pr, Nd or a noble gas.", "properties": {"work of separation": {"bar": "missed, with an error in a change of 1.18 J/m², against a bar of 0.45 and 1.44 for predicting no change", "least_change_taken_as_resolved": "1.45 J/m²"}, "contact potential": {"bar": "missed, with an error in a change of 0.41 eV, against a bar of 0.30 and 0.82 for predicting no change", "least_change_taken_as_resolved": "0.45 eV"}}}, "warnings": ["Nothing tests how far the two crystals would react in time, or whether this interface could be grown. Other faces, endings or oxygen contents can give very different values."], "substrate": {"formula": "LaMg3", "space_group": "Fm-3m", "lattice_lengths_A": [7.47, 7.47, 7.47], "face": "(110)", "cells_in_the_ending": 1, "outer_planes_before_relaxing": "LaMg₃, LaMg₃ at 2.6 Å", "on_the_relaxed_bare_face": "each element's outermost atom lies at a depth of 0.0 Å for Mg and 0.1 Å for La", "bare_work_function_eV": 3.6}, "film": {"formula": "YbIn", "space_group": "Pm-3m", "lattice_lengths_A": [3.741, 3.741, 3.741], "face": "(110)", "cells_in_the_ending": 1, "outer_planes_before_relaxing": "YbIn, YbIn at 2.6 Å", "on_the_relaxed_bare_face": "each element's outermost atom lies at a depth of 0.0 Å for Yb and 0.0 Å for In", "note": "The lattice lengths are the unstrained crystal's, and the bare levels the strained film's.", "bare_work_function_eV": 3.73}, "fit": "2 cells of YbIn(110) on 1 of LaMg₃(110), with [1-10] along [1-10], in 39.5 Å² and 40 atoms; the film is strained by −0.2% and −0.2% in the plane and +0.2% along its normal", "values": {"work_of_separation_J_per_m2": 1.94, "shortest_distance_across_A": 3.16, "contact_potential_eV": 0.13}, "standard_errors": {}, "definitions": {"work_of_separation_J_per_m2": "The energy to part the interface into two relaxed slabs, with the film still strained.", "shortest_distance_across_A": "The shortest distance between an atom of the substrate and one of the film.", "contact_potential_eV": "The film's work function less the substrate's, on the bare faces that join."}, "search": ["the learned potential PET-MAD, with D3's dispersion, relaxed 32 placings, and has a work of separation of 1.78 J/m² for this one", "LaMg₃ ends, before relaxing and in one cell of its face, in LaMg₃, LaMg₃ at 2.6 Å", "YbIn ends, before relaxing and in one cell of its face, in YbIn, YbIn at 2.6 Å", "the potential has no spin, and was given Ca in place of Yb"], "other_endings": [], "bonding": "shortest distance across 3.16 Å (In–Mg, the film's atom first); contacts within 1.17 times their covalent radii and 0.7 Å of both atoms' shortest: In–Mg 5.1 per nm² at 3.16 Å, In–La 5.1 per nm² at 3.26 Å, Yb–Mg 10.1 per nm² at 3.27–3.39 Å, Yb–La 5.1 per nm² at 3.81–3.90 Å", "structure": {"cell_A": [[5.282, 0.0, 0.0], [0.0, 7.47, 0.0], [0.0, 0.0, 38.4]], "symbols": "La Mg Mg Mg La Mg Mg Mg La Mg Mg Mg La Mg Mg Mg La Mg Mg Mg Yb In Yb In Yb In Yb In Yb In Yb In Yb In Yb In Yb In Yb In", "substrate_atoms": 20, "positions_from_the_learned_potential_A": [[5.27, 7.47, 7.11], [5.28, 3.73, 7.3], [2.63, 1.95, 6.96], [2.63, 5.51, 6.96], [2.64, 3.74, 9.64], [2.64, 7.47, 9.66], [5.28, 5.62, 9.73], [5.28, 1.85, 9.73], [0.0, 0.0, 12.31], [0.0, 3.73, 12.31], [2.64, 1.87, 12.31], [2.64, 5.6, 12.31], [2.62, 3.74, 14.93], [2.62, 7.47, 14.95], [5.26, 5.58, 14.88], [5.26, 1.89, 14.88], [5.26, 0.0, 17.49], [5.28, 3.73, 17.42], [2.63, 1.99, 17.68], [2.64, 5.49, 17.68], [2.51, 0.01, 31.44], [5.14, 1.87, 31.04], [5.15, 0.0, 28.37], [2.51, 1.87, 28.69], [2.51, 0.01, 25.74], [5.15, 1.87, 25.74], [5.16, 0.01, 22.88], [2.52, 1.85, 23.17], [2.52, 7.47, 20.41], [5.15, 2.05, 19.99], [2.51, 3.74, 31.44], [5.14, 5.61, 31.04], [5.15, 3.74, 28.37], [2.51, 5.61, 28.69], [2.51, 3.74, 25.74], [5.15, 5.61, 25.74], [5.16, 3.74, 22.97], [2.52, 5.64, 23.17], [2.51, 3.74, 20.5], [5.16, 5.43, 19.99]], "relaxed_positions_A": [[5.27, 7.47, 7.11], [5.28, 3.73, 7.3], [2.63, 1.95, 6.96], [2.63, 5.51, 6.96], [2.64, 3.74, 9.64], [2.64, 7.47, 9.66], [5.28, 5.62, 9.73], [5.28, 1.85, 9.73], [0.0, 0.0, 12.31], [0.0, 3.73, 12.31], [2.64, 1.87, 12.31], [2.64, 5.6, 12.31], [2.63, 3.74, 14.94], [2.63, 7.47, 14.99], [5.27, 5.62, 14.95], [5.27, 1.85, 14.95], [5.26, 0.0, 17.62], [5.26, 3.74, 17.52], [2.62, 1.96, 17.66], [2.62, 5.52, 17.66], [2.52, 0.0, 31.39], [5.16, 1.87, 31.0], [5.17, -0.0, 28.32], [2.53, 1.87, 28.64], [2.52, 0.0, 25.69], [5.17, 1.87, 25.69], [5.18, 0.0, 22.88], [2.54, 1.87, 23.07], [2.55, 7.47, 20.43], [5.19, 2.02, 20.18], [2.52, 3.74, 31.39], [5.16, 5.6, 31.0], [5.17, 3.73, 28.32], [2.53, 5.6, 28.64], [2.52, 3.74, 25.69], [5.17, 5.61, 25.69], [5.18, 3.74, 22.98], [2.54, 5.61, 23.07], [2.54, 3.74, 20.4], [5.19, 5.45, 20.18]], "largest_force_eV_per_A": 0.042}, "run_times": ["structure search with the learned potential PET-MAD and D3 (40 atoms): 61 s on 16 vCPUs (AMD EPYC).", "r²SCAN+rVV10 relaxation of a slab in our DFT code, 2 runs (20 to 40 atoms): 128 to 299 s each on 16 vCPUs (AMD EPYC).", "r²SCAN+rVV10 single point of a slab in our DFT code, 2 runs (20 to 40 atoms): 50 to 253 s each on 16 vCPUs (AMD EPYC).", "r²SCAN+rVV10 relaxation of a slab in our DFT code (20 atoms): 22 s on 16 vCPUs (AMD EPYC).", "r²SCAN+rVV10 single point of a slab in our DFT code (20 atoms): 27 s on 16 vCPUs (AMD EPYC)."]}